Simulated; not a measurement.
{"formula": "Ca3Al2Sb4", "space_group": "C2/c", "property": "effective masses", "method": {"name": "r²SCAN+rVV10 without spin–orbit coupling or phonons, as the bare bands' conductivity masses, averaged over each edge's carriers at 300 K", "program": "The DFT code and BoltzTraP2 26.3.1", "known_error": "In our tests against HSE06 with spin–orbit coupling, r²SCAN's mean masses were 8% off for the electrons of 12 semiconductors and 13% off for the holes of nine, which were mostly too light."}, "notes": ["A carrier's mass is the harmonic mean over directions.", "The distance to the next band is the least at one k-point, among the states within 0.1 eV of the edge.", "Spin–orbit coupling on its heavy atoms can change the masses markedly.", "Coordinates of k are in the reciprocal axes of the conventional cell.", "The remaining notes are on the crystal's structure and ground state.", "Without spin–orbit coupling, a narrow gap in r²SCAN+rVV10 of a compound of Sb, Te, Hg or Tl can be too wide as well as too narrow."], "caution": "The crystal's structure or ground state is in some doubt; see the notes after the results.", "structure": {"cell": {"a": 13.874, "b": 10.863, "c": 7.015, "beta": 92.21}, "sites": [["Ca", "4e", 0, 0.1027, 0.25], ["Ca", "8f", 0.1226, 0.3751, 0.9868], ["Al", "8f", 0.2047, 0.124, 0.5876], ["Sb", "8f", 0.1086, 0.3315, 0.4805], ["Sb", "8f", 0.1517, 0.0915, 0.9411]], "relaxed_in": "r²SCAN+rVV10", "starting_structure": "a guess, made by putting other elements into another crystal's structure, and relaxing or resizing it with learned potentials"}, "values": {"electron_mass_mₑ": 0.61, "electron_masses_by_direction_mₑ": {"at 2° from the normal to the bc plane": 0.52, "along b": 0.58, "at 2° from c": 0.79}, "electron_density_of_states_mass_mₑ": 0.89, "effective_density_of_conduction_states_at_300_K_per_cm3": 2.1e+19, "conduction_bottom_at": "near k = (0.29, 0, −0.01)", "distance_to_the_next_conduction_band_eV": 0.03, "hole_mass_mₑ": 0.26, "hole_masses_by_direction_mₑ": {"at 9° from the normal to the ab plane": 0.15, "along b": 0.38, "at 9° from a": 0.48}, "hole_density_of_states_mass_mₑ": 0.28, "effective_density_of_valence_states_at_300_K_per_cm3": 3.8e+18, "valence_top_at": "Γ", "distance_to_the_next_valence_band_eV": 0.59}, "ground_state": {"method": "r²SCAN+rVV10", "program": "dft", "energy_above_hull_meV_per_atom": 18, "magnetic_order": "none"}, "notes_on_the_results": {"notes": ["The remaining notes are on the crystal's structure and ground state.", "Another structure of this formula, one from Alexandria in space group Pnnm, lies 14 meV per atom below the crystal."]}, "run_times": {"this_property": ["r²SCAN+rVV10 single point with band energies, 7 runs (18 atoms, 48 k-points): from 8 s (bands at 1 k-point) to 48 s (bands at 320 k-points) on 16 vCPUs (AMD EPYC), summing to 3.6 min.", "BoltzTraP2, band interpolation and Boltzmann transport (18 atoms, 6 bands, 737 irreducible k-points): 16 s on 4 vCPUs (AMD EPYC).", "Together these used 59 vCPU-minutes."]}}